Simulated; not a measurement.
{"formula": "Ca8P5", "space_group": "Amm2", "property": "magnetic moments under pressure", "method": {"name": "r²SCAN+rVV10, from cells of slightly less and more volume with the shape and atoms relaxed, at 0 K", "program": "dft", "known_error": "In our tests of r²SCAN on three strongly magnetic metals, the net moment's fall with pressure was within 12% of the measured one in two of them, but three times too small in YFe₂, and in 29 crystals whose d ln m/d ln V was 1 or more, another meta-GGA found no magnetic order in half, and typically differed by a factor of two in the rest."}, "caution": "Some of these results are doubtful; see the notes after them.", "values": {"log_moment_slope_with_log_volume": -0.02, "hydrostatic_bulk_modulus_GPa": 50.4}, "structure": {"cell": {"a": 4.177, "b": 20.509, "c": 7.666}, "sites": [["Ca", "2a", 0, 0, 0], ["Ca", "2b", 0.5, 0, 0.369], ["Ca", "4d", 0, 0.105, 0.6467], ["Ca", "4d", 0, 0.2292, 0.3806], ["Ca", "4e", 0.5, 0.1492, 0.0545], ["P", "2b", 0.5, 0, 0.7521], ["P", "4d", 0, 0.0947, 0.2626], ["P", "4e", 0.5, 0.2095, 0.6742]], "relaxed_in": "r²SCAN+rVV10", "starting_structure": "a calculated one from the Open Quantum Materials Database"}, "ground_state": {"method": "r²SCAN+rVV10", "program": "dft", "energy_above_hull_meV_per_atom": 33, "magnetic_order": "ferromagnetic", "kind_of_order_is_decided_in_this_method": false}, "notes_on_the_results": {"notes": ["With 2% less and more volume (steps of 0.02 in ln V), and the shape and atoms relaxed, in the same magnetic order, the pressure changes by +1.05 and −0.97 GPa, which is a bulk modulus of 50.4 GPa. Each 1% of volume changes a by 0.30%, b by 0.36% and c by 0.35%.", "The integral of the spin density's size, which is 0.09 μB per atom, changes by +0.04% when squeezed and by −0.05% when stretched, so d ln m/d ln V is −0.02. The net moment doesn't change.", "Its elastic constants didn't settle whether the structure is mechanically stable, and these results are for it with its symmetry kept.", "The remaining notes are on the crystal's structure and ground state.", "The magnetic order is undecided, since a rougher run with opposed spins, which are slight within the atomic spheres, ended near or below parallel spins and wasn't followed up. DFT often gives a metal weak moments that the real one lacks, so this one's may not be real."]}, "run_times": {"this_property": ["r²SCAN+rVV10 relaxation in a fixed cell, 6 runs (13 atoms, 280 k-points, spin-polarised): from 42 s (2 steps) to 78 s (4 steps) on 16 vCPUs (AMD EPYC), summing to 5.8 min."]}}